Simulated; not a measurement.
{"formula": "SmEr3S6", "space_group": "P2_1/m", "property": "large polarons", "method": {"name": "r²SCAN, by Fröhlich's model and Feynman's solution of it, from the band masses, the Born charges and the vibrations at Γ", "program": "our DFT code", "known_error": "In our tests on six simple semiconductors and halides, the electrons' coupling lay within 20% of the value that follows from measurements in five (listed by Devreese, arXiv:cond-mat/0004497) and was half of it in CuCl (whose measured phonon we took from memory), and holes, edges of d or f bands and compounds of Pb, Bi or Po weren't tested; none of those tests used our PAW files with 4f in the core."}, "notes": ["With 4f held in the core, the band edges are those of the other electrons, and the real crystal may have a 4f level between them.", "Masses are in electron masses, at the polar phonons' energy from each band edge, and α is the Fröhlich coupling. The model leaves out short-range forces, which can trap a carrier whatever its α.", "The remaining notes are on the crystal's structure and ground state.", "Sm and Er are calculated as trivalent, with their 4f electrons held in the core, so those moments and levels are left out. Their PAW files are pslibrary's, regenerated with an added f projector that was set by agreement with VASP.", "Sm's empty 4f level may really lie below the conduction band, and narrow the gap.", "The gap in r²SCAN is typically 20 to 30% too narrow, by our tests."], "caution": "Some of these results are doubtful; see the notes after them.", "values": {"electron_frohlich_coupling": 1.56, "electron_polaron_binding_meV": 59, "electron_polaron_mass_m_e": 0.97, "hole_frohlich_coupling": 1.67, "hole_polaron_binding_meV": 64, "hole_polaron_mass_m_e": 1.1, "mean_longitudinal_polar_phonon_meV": 37}, "structure": {"cell": {"a": 10.965, "b": 3.933, "c": 11.23, "beta": 108.84}, "sites": [["Sm", "2e", 0.0475, 0.25, 0.1938], ["Er", "2e", 0.1613, 0.25, 0.5858], ["Er", "2e", 0.4384, 0.25, 0.3324], ["Er", "2e", 0.681, 0.25, 0.0023], ["S", "2e", 0.1159, 0.25, 0.9633], ["S", "2e", 0.3955, 0.25, 0.56], ["S", "2e", 0.4775, 0.25, 0.1122], ["S", "2e", 0.738, 0.25, 0.7733], ["S", "2e", 0.8046, 0.25, 0.2511], ["S", "2e", 0.9183, 0.25, 0.5949]], "relaxed_in": "r²SCAN", "starting_structure": "a calculated one from the Materials Project"}, "ground_state": {"method": "r²SCAN", "program": "our DFT code", "energy_above_hull_meV_per_atom": 0, "magnetic_order_without_4f_moments": "none"}, "notes_on_the_results": {"notes": ["ε∞ is 6.36 and ε₀ is 15.6, and 1/ε∞ − 1/ε₀, as a mean over directions, is 0.0930. The longitudinal polar modes that screen most lie between 35 and 43 meV.", "Electrons, at Γ: the conductivity mass is 0.70, and α uses ⟨√m⟩² = 0.77. Summed over the polar modes, α is 1.56, and with a mean phonon of 37 meV the length √(ħ/2mω) is 11.5 Å. The polaron is bound by 59.2 meV, and its mass is 0.97. With the band's anisotropy, the coupling is taken to add to the polaron's mass as α = 1.77 would in a round band. By direction and band, the masses run from about 0.39 to 1.6 or more, so one mass stands for them only roughly.", "Holes, at Γ: the conductivity mass is 0.68, and α uses ⟨√m⟩² = 0.87. Summed over the polar modes, α is 1.67, and with a mean phonon of 37 meV the length √(ħ/2mω) is 10.8 Å. The polaron is bound by 63.9 meV, and its mass is 1.1. With the band's anisotropy, the coupling is taken to add to the polaron's mass as α = 2.24 would in a round band. By direction and band, the masses run from about 0.28 to 2.1 or more, so one mass stands for them only roughly.", "With so narrow a calculated gap, ε∞ and a light band's mass can be far off, and the polarons' values with them."]}, "run_times": {"this_property": ["Our DFT code, r²SCAN DFPT Γ-point phonons, permittivity and Born charges with their ground state (20 atoms, 48 k-points, 336-point k-mesh for the field's response in a reduced basis): 22 min on 16 vCPUs (AMD EPYC).", "Our DFT code, r²SCAN single point with band energies (20 atoms, 24 k-points, bands at 105 k-points): 24 s on 16 vCPUs (AMD EPYC).", "Together these used 5.9 vCPU-hours."]}}